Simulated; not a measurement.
{"material": "amorphous SiO₂/largely crystalline HfO₂ with an oxide layer of 50% Ce and 50% Nb", "family": "dipole layers between amorphous silica and largely crystalline hafnia", "design": {"dopant": "Nb", "codopant": "Ce", "share": 50}, "added_cations_1e14_per_cm2": {"Ce": 3.63, "Nb": 3.63}, "method": "Learned potentials made this structure. NEP89 quenched the two films, and PET-MAD relaxed them, and then, with every mass set to 25 u, melted the middle of the stack at 5000 K, held it at 3200 K for 4.5 ps, cooled it to 1400 K in 9 ps and then to 100 K, and relaxed it. r²SCAN at 500 eV (PAW, Γ point, dipole correction) then relaxed it for up to 12 steps, towards 0.12 eV/Å. Atoms tagged 0 stayed where the potentials put them, and those tagged 2 moved as one body. The undoped stacks' and crystalline oxides' values were calculated beforehand in the DFT code, with the same PAW files. A threshold shift is the vacuum step of a blank, which is the same stack with a layer of HfO₂, less this stack's.", "check_against_measurements": "This method missed its check: for six elements, differences between mean shifts were 0.32 V off, where 0.25 was allowed and predicting no change gives 0.44. That supports a large change's direction, and not its size. The other quantities are unchecked. No measured shift was compared for Ce. No measured shift was compared for Nb.", "limits": "There is no silicon channel, gate metal or fixed charge, and the layer was put at the interface by hand. The potentials have no explicit long-range electrostatics. PET-MAD's energies favour large dipoles more than r²SCAN's do, so it probably exaggerates differences between layers. The slab's free faces can set its gap. The melt's height is fixed by an assumed volume for each oxide, which the added thickness mostly repeats.", "note": "This is one small glass. Its step scatters from glass to glass by 0.6 to 1.2 V, depending on the layer, so only the mean of many is a prediction. A state's shares are as the DFT code divides it among the atoms, and another division would give other shares.", "zero_of_the_shifts": "The blank only adds HfO₂ to HfO₂, which should shift nothing, yet its vacuum step lies 0.26 ± 0.05 V from that of the stack with no layer, for an unknown cause. So the zero of these shifts is unsure by about that much, and those from the blank were mostly more negative than the measured ones.", "threshold_shift_of_all_cells_V": {"mean": -0.477, "standard_error": 0.052, "cells": 123, "mean_from_the_stack_with_no_layer": -0.204}, "r2SCAN": {"vacuum_step_hafnia_less_silica_eV": -1.214, "slab_gap_eV": 1.213, "highest_filled_state_shares": {"O": 0.94, "Si": 0.0, "Hf": 0.03, "Ce": 0.01, "Nb": 0.0}, "lowest_empty_state_shares": {"O": 0.04, "Si": 0.0, "Hf": 0.0, "Ce": 0.96, "Nb": 0.0}, "threshold_shift_V": -0.73, "largest_force_left_eV_per_angstrom": 0.108, "dopants": {"Ce": {"effective_coordination_number": 4.97, "oxygen_bond_angstrom": 2.241, "share_of_its_oxygens_on_Si": 0.5, "share_of_its_oxygens_on_Hf": 0.55}, "Nb": {"effective_coordination_number": 5.41, "oxygen_bond_angstrom": 1.97, "share_of_its_oxygens_on_Si": 0.3, "share_of_its_oxygens_on_Hf": 0.65}}, "Si_O_Si_bridges": 38, "oxygens_on_one_Si": 20, "O_O_bonds": 0}, "structure_from_the_learned_potentials": {"cell_angstrom": [10.5, 10.5, 30.0], "elements": "O O O O O Si Si O Si Si Si Si O O O O O O Si O O O Si O Si Si O Si Si O O O O O O Si O O O O Si O O O O Si Si Si O O O Si Si Si O O O O O O O Si O O O Si O O Si Si O O Hf Hf O Hf Hf O Hf O O O O O Hf O O O O Hf O O Hf Hf Hf Hf Hf O Hf O O Hf Hf O O O O O O O O Hf O O Hf O Hf O O O O O Hf O O Hf O O O O O Hf O O O O Hf O Hf O O O Hf O O O Ce Nb O O O O Ce O O Nb O O O O O Ce O Ce Nb Nb O O O O", "tags": "11100010101011010011110001001100010111001110101101010011110111000111000021212112221112111112212111112221211122222222222121111112212221112112122211111111111111111111111111", "positions_angstrom": [[6.741, 0.401, 9.563], [1.317, 7.803, 10.021], [9.864, 8.8, 15.325], [3.056, 2.138, 5.489], [9.836, 2.84, 7.782], [6.588, 8.017, 8.739], [8.813, 1.153, 12.037], [6.633, 6.939, 7.534], [2.814, 8.214, 9.574], [5.746, 5.693, 7.046], [9.071, 6.914, 12.292], [9.728, 3.36, 6.227], [8.975, 0.113, 10.762], [8.815, 3.631, 18.76], [7.892, 8.933, 8.584], [4.182, 10.3, 13.3], [4.562, 0.267, 6.656], [6.863, 2.815, 7.722], [6.038, 7.174, 11.808], [2.253, 2.682, 11.716], [7.467, 6.572, 12.417], [6.32, 7.369, 10.204], [1.737, 2.535, 6.323], [1.404, 1.349, 7.399], [3.181, 6.99, 6.902], [0.536, 6.374, 10.167], [0.522, 5.616, 8.731], [4.098, 9.515, 7.523], [8.981, 9.438, 14.084], [1.76, 0.169, 12.112], [2.936, 9.624, 8.675], [5.341, 8.984, 8.412], [10.031, 4.957, 6.353], [8.443, 2.383, 16.491], [1.696, 6.51, 6.501], [2.004, 1.258, 10.901], [3.805, 8.463, 10.808], [7.797, 5.825, 15.088], [3.284, 7.019, 8.537], [5.412, 4.876, 8.408], [2.575, 0.067, 13.549], [0.803, 1.498, 9.844], [9.256, 8.388, 12.852], [1.871, 3.975, 7.091], [6.937, 4.122, 12.064], [6.883, 3.196, 6.127], [3.335, 2.789, 12.97], [6.958, 2.785, 16.035], [3.531, 8.483, 6.4], [3.005, 4.25, 13.494], [0.426, 2.668, 5.367], [9.258, 2.314, 17.898], [5.512, 3.273, 8.522], [0.095, 1.511, 8.354], [9.548, 6.766, 10.749], [5.954, 8.671, 12.417], [1.159, 5.346, 11.232], [9.656, 2.535, 12.022], [6.562, 4.777, 5.998], [0.116, 0.741, 15.817], [6.536, 4.112, 16.984], [8.259, 10.376, 9.3], [9.449, 0.382, 8.257], [4.343, 6.039, 6.322], [8.344, 2.953, 5.519], [6.205, 2.786, 11.624], [5.668, 2.877, 10.087], [1.953, 9.633, 14.648], [0.892, 5.282, 7.193], [4.426, 1.811, 6.28], [4.299, 2.592, 7.703], [5.72, 2.302, 5.432], [7.393, 1.938, 24.203], [9.778, 5.675, 19.231], [2.14, 0.795, 24.622], [2.323, 6.561, 18.161], [3.892, 1.945, 24.203], [5.17, 4.932, 14.904], [0.234, 8.746, 20.251], [2.137, 6.049, 24.63], [0.389, 3.198, 22.624], [9.14, 8.488, 24.572], [5.207, 7.418, 20.682], [4.329, 7.621, 14.547], [1.375, 2.318, 16.118], [5.644, 0.795, 24.626], [2.366, 0.473, 16.923], [8.795, 0.932, 18.583], [3.689, 0.571, 19.484], [7.495, 0.005, 19.704], [9.069, 9.846, 20.89], [0.387, 5.724, 22.816], [3.887, 7.199, 24.2], [5.508, 9.216, 14.481], [9.14, 9.856, 23.094], [4.417, 4.377, 17.414], [7.132, 7.224, 20.624], [3.313, 5.02, 18.875], [7.525, 3.752, 20.417], [9.227, 7.307, 20.346], [9.137, 6.047, 24.633], [0.389, 1.941, 24.203], [5.641, 9.86, 23.098], [0.704, 5.371, 17.679], [5.639, 6.051, 24.63], [2.063, 9.434, 20.972], [5.637, 10.108, 21.011], [3.268, 2.859, 16.662], [7.392, 0.473, 22.805], [5.639, 3.237, 24.578], [9.14, 3.233, 24.586], [2.139, 9.862, 23.094], [2.136, 8.49, 24.566], [0.389, 8.45, 22.613], [7.39, 7.196, 24.202], [0.389, 0.477, 22.808], [9.139, 4.606, 23.111], [7.399, 3.196, 22.624], [5.636, 8.491, 24.572], [0.563, 3.848, 14.999], [3.89, 8.451, 22.614], [6.585, 7.976, 16.265], [7.179, 6.084, 17.016], [6.909, 1.846, 20.272], [2.662, 1.704, 14.05], [4.285, 1.06, 17.427], [9.215, 4.627, 21.034], [7.394, 8.445, 22.616], [3.889, 5.723, 22.817], [1.434, 7.704, 16.596], [3.893, 0.477, 22.81], [5.64, 4.611, 23.108], [2.141, 3.236, 24.578], [9.301, 0.372, 13.372], [7.083, 8.445, 19.031], [4.657, 9.694, 16.317], [0.388, 7.198, 24.2], [0.422, 9.422, 18.341], [3.984, 9.026, 20.467], [9.138, 0.79, 24.624], [7.431, 5.641, 19.389], [7.392, 5.723, 22.816], [2.137, 4.609, 23.107], [3.891, 3.198, 22.621], [3.121, 5.646, 16.271], [5.883, 10.385, 18.312], [0.044, 6.298, 15.7], [0.935, 9.71, 16.476], [4.844, 2.485, 12.517], [7.129, 3.274, 14.484], [1.07, 6.898, 19.706], [5.776, 1.721, 16.162], [5.105, 10.241, 10.892], [3.494, 0.971, 10.354], [0.346, 2.518, 17.749], [3.448, 6.02, 14.428], [4.878, 2.718, 18.611], [9.04, 6.532, 17.503], [7.155, 1.497, 11.968], [9.696, 5.79, 13.273], [5.324, 6.435, 17.721], [4.658, 2.054, 20.605], [3.675, 8.286, 18.566], [0.505, 4.094, 12.82], [5.485, 8.54, 17.668], [6.662, 4.995, 13.797], [7.419, 9.604, 14.452], [1.67, 6.394, 14.108], [5.115, 6.073, 12.569], [5.67, 4.187, 21.016]]}, "structure_after_r2SCAN": {"cell_angstrom": [10.5, 10.5, 30.0], "elements": "O O O O O Si Si O Si Si Si Si O O O O O O Si O O O Si O Si Si O Si Si O O O O O O Si O O O O Si O O O O Si Si Si O O O Si Si Si O O O O O O O Si O O O Si O O Si Si O O Hf Hf O Hf Hf O Hf O O O O O Hf O O O O Hf O O Hf Hf Hf Hf Hf O Hf O O Hf Hf O O O O O O O O Hf O O Hf O Hf O O O O O Hf O O Hf O O O O O Hf O O O O Hf O Hf O O O Hf O O O Ce Nb O O O O Ce O O Nb O O O O O Ce O Ce Nb Nb O O O O", "tags": "11100010101011010011110001001100010111001110101101010011110111000111000021212112221112111112212111112221211122222222222121111112212221112112122211111111111111111111111111", "positions_angstrom": [[6.7, 0.456, 9.46], [1.286, 7.881, 9.954], [9.868, 9.164, 15.172], [3.056, 2.138, 5.489], [9.836, 2.84, 7.782], [6.588, 8.017, 8.739], [8.745, 1.35, 11.914], [6.633, 6.939, 7.534], [2.815, 8.22, 9.566], [5.746, 5.693, 7.046], [9.012, 7.099, 12.212], [9.728, 3.36, 6.227], [8.874, 0.232, 10.715], [8.839, 4.244, 18.578], [7.892, 8.933, 8.584], [4.212, 10.606, 13.205], [4.562, 0.267, 6.656], [6.863, 2.815, 7.722], [5.952, 7.402, 11.744], [2.235, 2.899, 11.587], [7.391, 6.823, 12.358], [6.273, 7.363, 10.161], [1.737, 2.535, 6.323], [1.404, 1.349, 7.399], [3.181, 6.99, 6.902], [0.488, 6.468, 10.112], [0.522, 5.616, 8.731], [4.098, 9.515, 7.523], [8.982, 9.692, 13.909], [1.802, 0.375, 12.039], [2.936, 9.624, 8.675], [5.341, 8.984, 8.412], [10.031, 4.957, 6.353], [8.54, 3.043, 16.288], [1.696, 6.51, 6.501], [2.015, 1.448, 10.828], [3.805, 8.483, 10.799], [7.613, 6.219, 14.917], [3.284, 7.019, 8.537], [5.412, 4.876, 8.408], [2.614, 0.364, 13.469], [0.76, 1.584, 9.836], [9.257, 8.583, 12.728], [1.871, 3.975, 7.091], [6.853, 4.383, 11.944], [6.883, 3.196, 6.127], [3.271, 3.102, 12.865], [6.974, 3.236, 15.952], [3.531, 8.483, 6.4], [2.898, 4.56, 13.352], [0.426, 2.668, 5.367], [9.261, 2.906, 17.742], [5.512, 3.273, 8.522], [0.095, 1.511, 8.354], [9.49, 6.87, 10.669], [5.93, 8.928, 12.272], [1.138, 5.505, 11.214], [9.556, 2.743, 11.803], [6.562, 4.777, 5.998], [0.102, 1.183, 15.573], [6.502, 4.576, 16.849], [8.222, 10.412, 9.248], [9.449, 0.382, 8.257], [4.343, 6.039, 6.322], [8.344, 2.953, 5.519], [6.165, 2.992, 11.611], [5.628, 2.892, 10.082], [1.982, 9.929, 14.555], [0.892, 5.282, 7.193], [4.426, 1.811, 6.28], [4.299, 2.592, 7.703], [5.72, 2.302, 5.432], [7.312, 2.705, 23.924], [9.77, 6.28, 18.996], [2.059, 1.562, 24.344], [2.338, 7.086, 18.007], [3.811, 2.712, 23.924], [5.022, 5.22, 14.838], [0.173, 9.385, 20.024], [2.056, 6.816, 24.352], [0.309, 3.965, 22.345], [9.059, 9.255, 24.293], [5.275, 8.37, 20.012], [4.358, 7.942, 14.428], [1.352, 2.711, 16.006], [5.564, 1.562, 24.347], [2.326, 0.902, 16.734], [8.65, 1.548, 18.35], [3.477, 1.304, 19.272], [7.389, 0.663, 19.522], [8.994, 10.522, 20.641], [0.306, 6.491, 22.537], [3.807, 7.966, 23.922], [5.519, 9.535, 14.46], [9.06, 10.623, 22.815], [4.349, 4.862, 17.119], [7.177, 7.908, 20.363], [3.26, 5.466, 18.646], [7.454, 4.43, 20.168], [9.193, 7.943, 20.12], [9.057, 6.814, 24.354], [0.308, 2.708, 23.925], [5.56, 10.626, 22.819], [0.704, 5.834, 17.553], [5.559, 6.818, 24.351], [1.964, 10.155, 20.704], [5.527, 10.938, 20.8], [3.271, 3.275, 16.399], [7.312, 1.24, 22.526], [5.558, 4.004, 24.299], [9.06, 4.0, 24.307], [2.058, 10.629, 22.815], [2.056, 9.257, 24.287], [0.308, 9.217, 22.334], [7.31, 7.962, 23.924], [0.308, 1.244, 22.529], [9.059, 5.372, 22.832], [7.318, 3.963, 22.346], [5.555, 9.258, 24.293], [0.561, 4.238, 14.88], [3.81, 9.218, 22.335], [6.555, 8.461, 16.198], [7.136, 6.573, 16.849], [6.814, 2.559, 19.993], [2.615, 2.005, 13.938], [4.224, 1.514, 17.235], [9.132, 5.336, 20.787], [7.314, 9.212, 22.337], [3.808, 6.49, 22.538], [1.38, 8.145, 16.465], [3.812, 1.244, 22.531], [5.559, 5.378, 22.829], [2.061, 4.003, 24.299], [9.342, 0.621, 13.224], [7.26, 9.106, 18.735], [4.676, 10.131, 16.213], [0.307, 7.964, 23.921], [0.313, 9.977, 18.114], [3.866, 9.906, 20.108], [9.058, 1.557, 24.345], [7.381, 6.306, 19.122], [7.311, 6.49, 22.538], [2.056, 5.376, 22.828], [3.811, 3.965, 22.342], [2.958, 6.087, 16.048], [5.604, 10.829, 18.353], [0.139, 6.648, 15.547], [0.874, 10.135, 16.27], [4.8, 2.799, 12.509], [7.038, 3.605, 14.361], [1.029, 7.51, 19.486], [5.903, 2.076, 16.159], [5.042, 10.382, 10.779], [3.471, 1.148, 10.216], [0.364, 2.961, 17.652], [3.394, 6.385, 14.197], [4.834, 3.259, 18.351], [9.038, 6.989, 17.221], [7.097, 1.69, 11.945], [9.633, 5.987, 13.2], [5.205, 6.906, 17.517], [4.554, 2.832, 20.34], [3.481, 8.894, 18.332], [0.379, 4.248, 12.714], [5.446, 8.964, 17.675], [6.532, 5.289, 13.689], [7.425, 9.871, 14.248], [1.648, 6.844, 13.866], [5.005, 6.326, 12.507], [5.596, 4.938, 20.729]]}, "run_times": ["melt and quench of 2 cells with the learned potential PET-MAD, 64 runs (170 atoms): 2,594 to 6,460 s each on 4 vCPUs (AMD EPYC, Intel Xeon).", "r²SCAN relaxation, 128 runs (170 atoms): 470 to 13,228 s each on 16 vCPUs (AMD EPYC, Intel Xeon).", "HSE06 single point, 4 runs (170 atoms): 803 to 1,091 s each on 16 vCPUs (AMD EPYC)."]}